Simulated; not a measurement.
{"formula": "AuGaS2", "space_group": "Pc", "property": "band gap", "method": {"name": "HSE06, without phonons or spin–orbit coupling, but for the values that name the coupling", "program": "dft", "known_error": "In our tests on 150 semiconductors to which it gave 1 to 4 eV, HSE06 missed the measured gap by 0.3 eV on average, and was up to about 1 eV too narrow in ionic ones."}, "notes": ["The change that spin–orbit coupling makes to the gap is from HSE06 made self-consistent with it.", "In our tests on 16 gaps under 4 eV, HSE06 with the coupling was 0.2 eV narrower than measured on average, and it can be 1 eV narrower in an ionic crystal.", "Coordinates of k are in the reciprocal axes of the conventional cell."], "caution": "The crystal's structure or ground state is in some doubt; see the notes after the results.", "values": {"band_gap_eV": 1.97, "gap_type": "indirect", "valence_top_at": "zone-boundary point k = (0, 0.5, 0)", "conduction_bottom_at": "Γ", "least_direct_gap_eV": 2.03, "least_direct_gap_at": "Γ", "band_gap_with_spin_orbit_eV": 1.92, "least_direct_gap_with_spin_orbit_eV": 1.99}, "structure": {"cell": {"a": 3.755, "b": 8.679, "c": 6.535, "beta": 123.61}, "sites": [["Au", "2a", 0, 0.0057, 0], ["Ga", "2a", 0.446, 0.3845, 0.5588], ["S", "2a", 0.454, 0.1808, 0.772], ["S", "2a", 0.6904, 0.3959, 0.302]], "relaxed_in": "r²SCAN", "starting_structure": "a calculated one from the Alexandria database"}, "ground_state": {"method": "r²SCAN", "program": "dft", "energy_above_hull_meV_per_atom": 80, "band_gap_eV": 1.43, "band_gap_with_spin_orbit_eV": 1.38, "magnetic_order": "none"}, "notes_on_the_results": {"notes": ["The remaining notes are on the crystal's structure and ground state.", "Another structure of this formula, one built by analogy with a form of AgGaS₂, in space group Cc, lies 46 meV per atom below the crystal."]}, "run_times": {"this_property": ["HSE06 single point with band energies (8 atoms, 84 k-points, bands at 3 k-points): 21 s on 16 vCPUs (AMD EPYC).", "HSE06 single point (8 atoms, 24 k-points): 5 s on 16 vCPUs (AMD EPYC).", "HSE06+SOC single point (8 atoms, 24 k-points): 46 s on 16 vCPUs (AMD EPYC).", "Together these used 19 vCPU-minutes."]}}